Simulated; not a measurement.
{"formula": "CrMnP2", "space_group": "P2_1/m", "property": "altermagnetism and spin splitting", "method": {"name": "r²SCAN", "program": "dft", "known_error": "Its classing of a given order agreed with a second analysis for all 137 antiferromagnets in our tests, so it is as sure as the calculated order and structure."}, "notes": ["These values belong to the calculated collinear order, which may well not be the real one, and another order would have others.", "In the calculated order, spins are parallel out to 2.83 Å, and opposed in all of the Cr–Cr pairs at 3.15 Å and in none of the Mn–Mn pairs at 3.27 Å. The real crystal's pattern can be another.", "The remaining notes are on the crystal's structure and ground state.", "r²SCAN puts the magnetic metals Cr, Fe and Co too low in energy beside many of their compounds, so one that has been made can seem unstable, most of all where that element is among its competing phases.", "r²SCAN can give a metal moments that are too large, or that the real one lacks, and can choose the wrong order."], "caution": "The crystal's structure or ground state is in some doubt; see the notes after the results.", "structure": {"cell": {"a": 5.609, "b": 3.451, "c": 5.935, "beta": 89.91}, "sites": [["Cr", "2e", 0.0031, 0.25, 0.2224], ["Mn", "2e", 0.5053, 0.25, 0.2665], ["P", "2e", 0.2282, 0.25, 0.5818], ["P", "2e", 0.7307, 0.25, 0.9123]], "relaxed_in": "r²SCAN", "starting_structure": "a calculated one from the Open Quantum Materials Database"}, "values": {"is_altermagnet": false, "largest_spin_moment_within_a_sphere_μB": 3.2}, "ground_state": {"method": "r²SCAN", "program": "dft", "energy_above_hull_meV_per_atom": 16, "magnetic_order": "antiferromagnetic"}, "notes_on_the_results": {"notes": ["It isn't an altermagnet, since a translation takes one spin's atoms to the other's, which makes the two spins' bands the same at every k-point. None of the orders that were searched is one.", "The remaining notes are on the crystal's structure and ground state.", "Another structure of this formula, one from the Materials Project in space group Pmc2_1, lies 10 meV per atom below the crystal.", "Against the structure on which the magnetic orders were first compared, the lowest one's relaxation strains the crystal by up to 1.5% and shifts atoms by up to 0.17 Å."]}}